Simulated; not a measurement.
{"formula": "AcMo3(BO3)4", "space_group": "R32", "property": "altermagnetism and spin splitting", "method": {"name": "r²SCAN+U (U = 2.7 eV on Mo)", "program": "dft", "known_error": "Its classing of a given order agreed with a second analysis for all 137 antiferromagnets in our tests, so it is as sure as the calculated order and structure."}, "notes": ["These values belong to the calculated collinear order, which may well not be the real one, and another order would have others.", "The values leave out spin–orbit coupling.", "The remaining notes are on the crystal's structure and ground state.", "The gap in r²SCAN+U may be too narrow, but a U on Mo or W can also open a gap in a crystal that is really a metal.", "r²SCAN+U can choose the wrong magnetic order, or give one to a crystal that really has none."], "caution": "The crystal's structure or ground state is in some doubt; see the notes after the results.", "structure": {"cell": {"a": 9.932, "c": 8.074}, "sites": [["Ac", "3a", 0, 0, 0], ["Mo", "9d", 0.5548, 0, 0], ["B", "3b", 0, 0, 0.5], ["B", "9e", 0.4415, 0, 0.5], ["O", "9e", 0.5818, 0, 0.5], ["O", "9e", 0.8611, 0, 0.5], ["O", "18f", 0.0249, 0.2185, 0.1824]], "relaxed_in": "r²SCAN+U (U = 2.7 eV on Mo)", "starting_structure": "a calculated one from the Alexandria database"}, "values": {"is_altermagnet": false, "largest_spin_moment_within_a_sphere_μB": 1.75}, "ground_state": {"method": "r²SCAN+U", "program": "dft", "energy_above_hull_meV_per_atom": 29, "magnetic_order": "antiferromagnetic"}, "notes_on_the_results": {"notes": ["In the calculated order, spins are opposed in all of the Mo–Mo pairs at 3.31 Å and in 1/3 at 4.66 Å. The real crystal's pattern can be another.", "It isn't an altermagnet, since a translation takes one spin's atoms to the other's, which makes the two spins' bands the same at every k-point. None of the orders that were searched is one.", "The remaining notes are on the crystal's structure and ground state.", "In its magnetic order, a distortion shifts atoms by up to 0.01 Å, which is averaged out in the structure that is given.", "A U works against bonds between atoms of Mo or W, and favours moments in their place. In this crystal, atoms of Mo or W have moments, and their polyhedra share edges or faces. Not all such neighbours really bond. But if these do, their moments, their couplings and the gap may be false, and a form with shorter bonds may be more stable. An oxide may also seem much more stable than it is: of 36 with such moments, the U lowered the energy above the hull in 28, and by over 100 meV per atom in 11."]}}